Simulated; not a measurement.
{"formula": "TaRuSb", "space_group": "F-43m", "property": "point defect", "of": {"defect": "Sb vacancy"}, "method": {"name": "HSE06 supercell at one k-point, with the atoms held where r²SCAN left them after a search in PBEsol, and corrected for its size, with a higher spin's energy counted from its closed shell's by a second code", "program": "VASP 6.6.1, with our DFT code for the band gap and the permittivities, our DFT code for the energy of a higher spin against its closed shell, and pydefect 0.10.1 for the correction", "known_error": "This sort of defect wasn't checked systematically, but donors' levels deeper than 0.1 eV were 0.3 eV from measured ones on average, and anion vacancies' 0.5 eV. None of those checks against measurement had a state whose energy was counted from its closed shell's by a second code, as one is here."}, "caution": "Some of these results are doubtful; see the notes after them.", "values": {"host_band_gap_eV": 1.29, "stable_charges": [1, 0, -1, -2, -3], "transition_levels": [{"charges": "+1/0", "above_valence_band_eV": 0.79, "below_conduction_band_eV": 0.51}, {"charges": "0/-1", "above_valence_band_eV": 0.87, "below_conduction_band_eV": 0.43}, {"charges": "-1/-2", "above_valence_band_eV": 1.03, "below_conduction_band_eV": 0.26}, {"charges": "-2/-3", "above_valence_band_eV": 1.1, "below_conduction_band_eV": 0.19}]}, "structure": {"cell": {"a": 6.153}, "sites": [["Ta", "4a", 0, 0, 0], ["Ru", "4c", 0.25, 0.25, 0.25], ["Sb", "4b", 0.5, 0.5, 0.5]], "relaxed_in": "r²SCAN", "starting_structure": "a calculated one from the Materials Project"}, "ground_state": {"method": "r²SCAN", "program": "our DFT code", "energy_above_hull_meV_per_atom": 0, "magnetic_order": "none"}, "notes_on_the_results": {"notes": ["Charges from +3 to −3 were calculated, in a supercell of 48 atoms whose images lie 10.7 Å apart. There, at one mean-value k-point, away from Γ, VASP relaxed 17 defect structures with PBEsol, and then, with r²SCAN, the best at each charge that the defect held. A relaxation stops, often at its first step in the second functional, once it is predicted to gain under 4 meV more in the first or 8 meV in the second, and that gain is counted. One that runs out of steps may have up to 50 meV left. The size correction (after Kumagai and Oba) uses a static permittivity of 30.", "VASP then ran HSE06 on five of the defect's structures and on the perfect cell, with the atoms held. Those are the states that were stable in r²SCAN or might become so, and the hybrid hasn't tested any other charge. The valence-band top is the perfect cell's highest level, moved by r²SCAN's step from its k-point to the true top, and the gap of 1.3 eV is HSE06's by our DFT code. These values leave out spin–orbit coupling, which narrows the ground state's gap by 0.03 eV.", "As the Fermi level rises through the gap, the defect's charge goes from +1 to 0, then −1, then −2, then −3. (+1/0) lies 0.79 eV above the valence-band top and 0.51 eV below the conduction-band bottom. (0/−1) lies 0.87 eV above the valence-band top and 0.43 eV below the conduction-band bottom. (−1/−2) lies 1.03 eV above the valence-band top and 0.26 eV below the conduction-band bottom. (−2/−3) lies 1.10 eV above the valence-band top and 0.19 eV below the conduction-band bottom.", "Counting from the valence-band top, the study from r²SCAN's energies, in the same gap, has (+1/0) at 0.77 eV; (0/−1) at 0.88 eV; (−1/−2) at 1.02 eV; (−2/−3) at 1.14 eV.", "At a charge of +1, its 4 nearest Ru (at first 2.66 Å away) move about 0.1 Å inwards, and its 6 nearest Ta (at first 3.08 Å away) move about 0.05 Å outwards. At a charge of 0, with one unpaired electron and 72% of the atoms' spin on six Ta, its 4 nearest Ru (at first 2.66 Å away) move about 0.05 Å inwards, and its 6 nearest Ta (at first 3.08 Å away) move by under 0.05 Å on average. At a charge of −1, with two unpaired electrons and 67% of the atoms' spin on five Ta, its 4 nearest Ru (at first 2.66 Å away) move about 0.05 Å inwards, and its 6 nearest Ta (at first 3.08 Å away) move by under 0.05 Å on average. At a charge of −2, with one unpaired electron and 68% of the atoms' spin on five Ta, its 4 nearest Ru (at first 2.66 Å away) move by under 0.05 Å on average, and its 6 nearest Ta (at first 3.08 Å away) move about 0.05 Å inwards. At a charge of −3, with two unpaired electrons and 65% of the atoms' spin on six Ta, its 4 nearest Ru (at first 2.66 Å away) move by under 0.05 Å on average, and its 6 nearest Ta (at first 3.08 Å away) move about 0.05 Å inwards.", "Where a closed shell's last filled and first empty orbitals lay close in energy and were at least partly localised, our DFT code relaxed it in r²SCAN both without spin and as a triplet. For the charge of −3, where they lay 0.30 eV apart, the triplet was then relaxed in VASP too, and there it lies 0.03 eV lower than the closed shell, and so takes its place. So the spin at −3 is unsure in r²SCAN. Our DFT code then ran HSE06 on both spins, each held at its own structure in r²SCAN. The higher spin's energy is VASP's for the closed shell plus our DFT code's difference, and its atoms' spins are our DFT code's, by Hirshfeld's partition. In HSE06 the triplet at −3 is 0.03 eV lower than the closed shell, and takes its place. That is too near for HSE06 to settle the spin. No state with opposed spins and no net moment was sought.", "This method has missed carriers that trap themselves on low-spin Co in its oxides, so it may miss one on Ru here, and a level near a band edge may in truth be deeper. That near the conduction-band bottom, and at so high a charge, (−1/−2) and (−2/−3) may not lie in the gap at all, given the error of the correction for the cell's size.", "Each charge's spin was chosen in PBEsol, unless a triplet was run as above, and at a k-point that splits degenerate levels, so a higher one may be the true one.", "The charges 0, −1 and −2 are stable by 0.08 eV at most, which is within this method's error, so they may not all be stable.", "The remaining notes are on the crystal's structure and ground state.", "Without spin–orbit coupling, a narrow gap in r²SCAN of a compound of Sb, Te, Hg or Tl can be too wide as well as too narrow."]}, "run_times": {"this_property": ["Our DFT code, r²SCAN single point (3 atoms, 6×6×6 k-mesh): 5 s on 4 vCPUs (AMD EPYC).", "Our DFT code, HSE06 single point with band energies (3 atoms, 6×6×6 k-mesh, bands at 3 k-points): 19 s on 16 vCPUs (AMD EPYC).", "Our DFT code, r²SCAN single point with band energies (3 atoms, 7×7×7 k-mesh, bands at 4 k-points): 5 s on 4 vCPUs (AMD EPYC).", "Our DFT code, r²SCAN DFPT Γ-point phonons, permittivity and Born charges with their ground state (3 atoms, 6×6×6 k-mesh, further k-points of its own for the field's response): 13 s on 4 vCPUs (AMD EPYC).", "pydefect, finite-size charge corrections, 26 runs: 2 to 4 s each on 4 vCPUs, summing to 62 s.", "Our DFT code, r²SCAN relaxation of a supercell's atoms, to compare its spins, 2 runs (47 atoms, 1 k-point): 46 s (1 step) and 12 min (spin-polarised, 4 steps) on 4 vCPUs (Intel Xeon).", "Our DFT code, HSE06 single point of a supercell, to compare its spins, 2 runs (47 atoms, 1 k-point): 2.2 min and 5.8 min (spin-polarised) on 4 vCPUs (Intel Xeon).", "Its runs, timed or not, include those on the perfect crystal, and the semilocal search for the defect's structures."]}}